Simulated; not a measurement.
{"formula": "CsGeB3O7", "space_group": "Pna2_1", "property": "the gap in a hybrid whose share of exact exchange follows the crystal's screening", "method": {"name": "a dielectric-dependent hybrid, starting from the crystal as relaxed in r²SCAN", "program": "dft", "run_in": "DD-r²SCANH with spin–orbit coupling", "in_general": "DD-r²SCANH is r²SCAN with a share 1/ε∞ of exact exchange at every range. Elements beyond Ni bring spin–orbit coupling, except beside some lanthanides. Zero-point motion, narrowing wide gaps by up to 1 eV, is omitted. Allowing for both, over 39 solids (Riemelmoser et al., 2026, Nat. Commun. 17, 8323) its mean error was 0.1 eV for gaps under 4.5 eV and 0.4 above. HSE06 rivals it only below 2 eV. The DFT code gives the permittivity and the levels, and our own scripts find the band edges among them.", "caveats": ["This hybrid has no fitted number, but its authors chose r²SCAN as its base by agreement with measured band gaps, and this crystal may have been among those compared."]}, "notes": ["The DFT code calculated the crystal as relaxed in r²SCAN, with no atom moved, in the dielectric-dependent hybrid DD-r²SCANH, which here is r²SCAN with 39.8% exact exchange at every range."], "values": {"band_gap_by_DD-r²SCANH_in_eV": 9.24, "excess_of_the_least_direct_gap_over_the_band_gap_by_DD-r²SCANH_in_eV": 0, "electronic_permittivity_by_r²SCAN": 2.52}, "structure": {"cell": {"a": 9.58, "b": 9.855, "c": 7.018}, "sites": [["Cs", "4a", 0.0035, 0.1723, 0], ["Ge", "4a", 0.2275, 0.3891, 0.4876], ["B", "4a", 0.0411, 0.718, 0.9531], ["B", "4a", 0.1517, 0.5644, 0.1919], ["B", "4a", 0.1733, 0.509, 0.8612], ["O", "4a", 0.0744, 0.6741, 0.1477], ["O", "4a", 0.0932, 0.6159, 0.8129], ["O", "4a", 0.1043, 0.8507, 0.9147], ["O", "4a", 0.1095, 0.2625, 0.4307], ["O", "4a", 0.1856, 0.5459, 0.3802], ["O", "4a", 0.1997, 0.4767, 0.0523], ["O", "4a", 0.2356, 0.4222, 0.7346]], "relaxed_in": "r²SCAN", "starting_structure": "a measured one from the Crystallography Open Database"}, "notes_on_the_results": {"notes": ["That share is the inverse of the electronic permittivity, which by perturbation theory in r²SCAN is 2.52, the mean of the principal values 2.45, 2.50 and 2.59.", "Band gap in DD-r²SCANH, with spin–orbit coupling: 9.24 eV, direct, at Γ. Without the coupling the band gap is the same. The change that the coupling makes was found on a coarser k-mesh."]}, "run_times": {"this_calculation": ["r²SCAN DFPT permittivity and Born charges with their ground state (48 atoms, 16 k-points, further k-points of its own for the field's response): 85 s on 16 vCPUs (Intel Xeon).", "r²SCAN-based global hybrid single point with band energies (48 atoms, 12 k-points, bands at 6 k-points): 11 min on 32 vCPUs (Intel Xeon).", "r²SCAN-based global hybrid single point with band energies (48 atoms, 8 k-points, bands at 4 k-points): 6.4 min on 16 vCPUs (Intel Xeon).", "r²SCAN+SOC single point with band energies (48 atoms, 12 k-points, with a search for the band edges over many further k-points): 88 s on 16 vCPUs (Intel Xeon).", "r²SCAN-based global hybrid+SOC single point (48 atoms, 8 k-points): 53 min on 32 vCPUs (Intel Xeon).", "Together these used 37 vCPU-hours."]}}